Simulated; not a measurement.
{"formula": "CrTe2", "space_group": "P-3m1", "property": "sound speeds, the Debye temperature, and rough estimates of the thermal conductivity", "method": {"name": "Christoffel's equation for sound, starting from the crystal as relaxed in BLYP", "program": "dft", "run_in": "BLYP", "by_quantity": ["Debye temperature, longitudinal speed of sound, transverse speed of sound: BLYP, from the elastic constants"], "in_general": "The elastic constants, from strained cells in the ground state's own method, give the speeds and the Debye temperature. Cahill's model gives the conductivity of a glass, and Slack's formula a rough one for the crystal, with no scattering calculated and the anharmonicity guessed from Poisson's ratio. In our test on 51 measured crystals, with r²SCAN's elastic constants, Slack's was typically off by a factor of 2.6, either way. The ground state's own program gives the stresses. Our own scripts fit the elastic constants to them, and apply the published formulas.", "caveats": ["BLYP has no long-range dispersion forces, so any speed that rests on contacts between neutral layers, chains or molecules is unsure.", "The ground state's runs didn't search the filling of the open d or f shell, so a state of lower energy, perhaps with a gap, may have been missed."]}, "notes": ["BLYP has no long-range dispersion forces, so any speed that rests on contacts between neutral layers, chains or molecules is unsure."], "structure": {"cell": {"a": 3.943, "c": 6.732}, "sites": [["Cr", "1a", 0, 0, 0], ["Te", "2d", "1/3", "2/3", 0.2308]], "relaxed_in": "BLYP", "starting_structure": "a calculated one from the Materials Project"}, "values": {"longitudinal_sound_speed_of_a_polycrystal_in_km/s": 2.08, "shear_sound_speed_of_a_polycrystal_in_km/s": 1.08, "Debye_mean_of_the_sound_speeds_in_km/s": 0.95, "highest_sound_speed_in_any_direction_in_km/s": 3.0, "lowest_sound_speed_in_any_direction_in_km/s": 0.53, "acoustic_impedance_of_a_polycrystal_in_MRayl": 11.7, "Debye_temperature_from_the_elastic_constants_in_K": 91, "least_lattice_thermal_conductivity_at_300_K_by_Cahill's_model_in_W/(m_K)": 0.24, "lattice_thermal_conductivity_at_300_K_by_Slack's_formula_in_W/(m_K)": null}, "notes_on_the_results": {"notes": ["Sound, from the elastic constants by the DFT code's BLYP: in a polycrystal 2.08 km/s lengthwise and 1.08 in shear, from a bulk modulus of 15.8 GPa, a shear modulus of 6.5 GPa and a density of 5.63 g/cm³. Its acoustic impedance is 11.7 MRayl.", "The three waves' speeds in km/s are 3.00, 1.82 and 0.53 along a; 1.48, 0.53 and 0.53 along c. Over all directions they range from 0.53 to 3.00.", "Debye temperature: 91 K, from a mean speed of 0.95 km/s, which is over the single crystal's directions and weights the slowest waves most.", "Cahill's model gives 0.24 W/(m K) at 300 K for the conductivity that its lattice would have as a glass, which is roughly the least that it could have.", "In BLYP it is a metal, whose electrons carry and scatter heat, so Slack's estimate is left out."]}, "run_times": {"this_calculation": ["BLYP relaxation in a fixed cell for the elastic constants, 5 runs (3 atoms, 3,971 k-points, spin-polarised): from 29 s (3 steps) to 2.1 min (5 steps) on 16 vCPUs (AMD EPYC), summing to 6.6 min."]}}